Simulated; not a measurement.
{"formula": "C14H9Fe2O7PS2", "space_group": "P-1", "property": "orbital make-up of the electronic states", "method": {"name": "r²SCAN+rVV10, with Löwdin's projections of the states", "program": "our DFT code", "known_error": "In our tests on 61 crystals, our DFT code and VASP agreed within 0.05 eV on a centre and 1 point on a share nine times in ten, but another choice of orbitals often changes a share by 10 to 60% of itself, and typically moves a centre by 0.1 eV, or by 0.3 for an early metal's d and 0.7 for a metal's p."}, "notes": ["Our DFT code projects the states on free atoms' orbitals, made orthogonal by Löwdin's method, and our own script averages over energy, so counts and shares are approximate.", "A shell's centre is the mean energy of the middle 80% of its filled states, over all its element's atoms, and its marks are the means around their 10% and 90% points. Its count includes its share of the bonds, so a formally empty shell has one too.", "What a shell has below the lowest energy that is counted, as in the 2s bands of N, O and F, is left out, so its count can be short.", "Energies are from the valence-band top, and states are counted down to −12 eV. A shell may have gaps between its marks, so its centre is a mean and needn't be a level. Weight in a distant band can pull a mark far out, and the centre too.", "The shares of the highest filled and the lowest empty state are means over any states that are degenerate with them. Those within 0.3 eV can differ, since a flatter band nearby can outweigh that state.", "The rest of the states lies in shells that aren't named, such as most elements' outer s, or in no orbital, as between the atoms. Most metals' empty p shells aren't projected on, so their neighbours' counts and shares take in part of that weight.", "The remaining notes are on the crystal's structure and ground state.", "In a crystal of molecules, the gap in r²SCAN+rVV10 was typically 35 to 45% narrower than by G₀W₀ in our tests."], "values": {"filled_shells": {"Fe 3d": {"electrons_per_atom": 6.9, "centre_eV": -1.64, "lower_mark_eV": -5.7, "upper_mark_eV": -0.2}, "H 1s": {"electrons_per_atom": 0.7, "centre_eV": -5.6, "lower_mark_eV": -9.7, "upper_mark_eV": -2.7}, "C 2p": {"electrons_per_atom": 2.6, "centre_eV": -4.95, "lower_mark_eV": -8.3, "upper_mark_eV": -1.1}, "P 3p": {"electrons_per_atom": 1.8, "centre_eV": -5.23, "lower_mark_eV": -9.5, "upper_mark_eV": -2.5}, "O 2p": {"electrons_per_atom": 4.5, "centre_eV": -5.45, "lower_mark_eV": -8.4, "upper_mark_eV": -1.4}, "S 3p": {"electrons_per_atom": 4.2, "centre_eV": -2.64, "lower_mark_eV": -6.1, "upper_mark_eV": -0.3}}, "shares_within_0.3_eV_of_the_valence_band_top_percent": {"Fe 3d": 37, "S 3p": 21, "C 2p": 17, "O 2p": 11, "H 1s": 1, "P 3p": 1, "the rest": 12}, "shares_within_0.3_eV_of_the_conduction_band_bottom_percent": {"Fe 3d": 50, "S 3p": 15, "C 2p": 12, "O 2p": 6, "H 1s": 1, "the rest": 16}, "shares_of_the_highest_filled_state_percent": {"Fe 3d": 48, "C 2p": 20, "O 2p": 12, "S 3p": 4, "the rest": 17}, "shares_of_the_lowest_empty_state_percent": {"Fe 3d": 49, "S 3p": 15, "C 2p": 12, "O 2p": 6, "H 1s": 1, "the rest": 16}}, "structure": {"cell": {"a": 7.186, "b": 9.108, "c": 13.378, "alpha": 101.8, "beta": 89.4, "gamma": 95.01}, "sites": [["Fe", "2i", 0.1205, 0.2087, 0.1453], ["Fe", "2i", 0.1598, 0.4877, 0.2122], ["H", "2i", 0.0144, 0.161, 0.3892], ["H", "2i", 0.0709, 0.6678, 0.5451], ["H", "2i", 0.2632, 0.0287, 0.4363], ["H", "2i", 0.305, 0.8776, 0.5632], ["H", "2i", 0.3198, 0.4324, 0.6697], ["H", "2i", 0.3458, 0.0006, 0.7476], ["H", "2i", 0.353, 0.2761, 0.7992], ["H", "2i", 0.4208, 0.167, 0.3383], ["H", "2i", 0.4424, 0.6585, 0.6238], ["C", "2i", 0.0288, 0.4665, 0.8552], ["C", "2i", 0.0305, 0.2834, 0.3987], ["C", "2i", 0.0929, 0.8091, 0.9228], ["C", "2i", 0.1208, 0.0291, 0.1753], ["C", "2i", 0.1834, 0.648, 0.3133], ["C", "2i", 0.2466, 0.1742, 0.0294], ["C", "2i", 0.2837, 0.0852, 0.5154], ["C", "2i", 0.2902, 0.2419, 0.5444], ["C", "2i", 0.3059, -0.0015, 0.5878], ["C", "2i", 0.3128, 0.5607, 0.1266], ["C", "2i", 0.3161, 0.3109, 0.6471], ["C", "2i", 0.3308, 0.0676, 0.6902], ["C", "2i", 0.3353, 0.2234, 0.7196], ["C", "2i", 0.4192, 0.289, 0.3495], ["P", "2i", 0.2591, 0.3543, 0.4505], ["O", "2i", 0.1443, 0.4382, 0.905], ["O", "2i", 0.121, 0.913, 0.1963], ["O", "2i", 0.1918, 0.7563, 0.3746], ["O", "2i", 0.2317, 0.8177, 0.9658], ["O", "2i", 0.2782, 0.5198, 0.4911], ["O", "2i", 0.3212, 0.1459, 0.9527], ["O", "2i", 0.4104, 0.6089, 0.071], ["S", "2i", 0.0398, 0.6714, 0.7206], ["S", "2i", 0.382, 0.3319, 0.2245]], "relaxed_in": "r²SCAN+rVV10", "starting_structure": "a measured one from the Crystallography Open Database"}, "ground_state": {"method": "r²SCAN+rVV10", "program": "our DFT code", "energy_above_hull_meV_per_atom": 326, "magnetic_order": "none"}, "run_times": {"this_property": ["Our DFT code, r²SCAN+rVV10 single point with density of states (70 atoms, 36 k-points, 280-point k-mesh for the density of states): 3.8 min on 16 vCPUs (AMD EPYC)."]}}